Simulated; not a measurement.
{"material": "GeH on MgPSe₃", "family": "stacked monolayers of unlike semiconductors", "design": {"first": "MgPSe3", "second": "GeH"}, "what": "The band offsets of one monolayer on another. The barrier for an electron is the second sheet's conduction edge less the first's, and for a hole the first's valence edge less the second's. Where a sheet's two faces are of different elements, the one named last faces the other sheet. A polar sheet's free structure may be given either way up. No sheet's stability was tested. Structures are Cartesian, in Å.", "method": "Each free sheet is relaxed in r²SCAN+rVV10 within its structure type, after a rough relaxation in PBEsol. Its band edges against the vacuum are HSE06's, with r²SCAN's shift by spin–orbit coupling. A slightly strained common cell, relaxed in r²SCAN+rVV10, adds the dipole that joining makes. It stands for a twisted or incommensurate stack, on which the spacing and binding depend. The sheets' mixing of states and screening of each other are left out, as are excitons, and an alloy is one ordered cell. All is in VASP, without spin polarisation.", "check_against_measurements": {"summary": "No barrier for electrons was scored against a measurement in this family. Five between dichalcogenides of Mo, W or Pt were missed by 0.07 eV on average (Baranowski 2017, Li 2021, Catanzaro 2023, Zhao 2024, Zhang 2025). The one that was found for another sheet, from MoS₂ into BN, is converted from two measurements for holes that disagree (Xing 2020, Huberich 2026), and the calculation is 1.3 eV under their mean. The barrier for holes failed its check, mostly through doubtful measurements that it missed by up to 2.8 eV, as from WSe₂ into SnS₂ (Zribi 2019). It was 0.4 to 0.5 eV too small into BN from three dichalcogenides (Ulstrup 2019, Sushko 2020, Magorrian 2022), and 0.4 too large from MoSe₂ into PbI₂ (Xiao 2020). From WS₂ into GaS it is 0.97 eV, against 0.58 for stoichiometric GaS and 0.92 for a sulphur-poor film (Lu 2021). The least change below is a guess from those misses. No binding energy was checked.", "properties": {"barrier for electrons": {"bar": "unchecked", "least_change_taken_as_resolved": "0.6 eV"}}, "failed": {"barrier for holes": "an error in a change of 1.12 eV, against a bar of 0.35 and 1.07 for predicting no change, mostly through three doubtful measurements among nine"}}, "caution": "Some of these results are doubtful; see the notes after them.", "first": {"name": "MgPSe3", "formula": "MgPSe3", "structure_type": "a honeycomb of cations around pairs of P, like FePS₃", "edges_against_the_facing_vacuum_eV": {"r2SCAN": {"valence": -6.243, "conduction": -3.747}, "HSE06": {"valence": -6.587, "conduction": -3.539}, "HSE06_with_spin_orbit_shift": {"valence": -6.573, "conduction": -3.535}}, "edges_in_this_cell's_zone": ["K", "K"], "gap_eV": 3.039, "least_direct_gap_eV": 3.039, "vacuum_rise_from_far_to_facing_side_eV": -0.0, "before_relaxing": {"symbols": ["Mg", "Mg", "Se", "Se", "Se", "Se", "Se", "Se", "P", "P"], "cell": [[6.404, 0.0, 0.0], [-3.202, 5.546027, 0.0], [0.0, 0.0, 17.430287]], "positions": [[0.0, 0.0, 8.74005], [3.202, 1.848676, 8.690238], [1.034246, 1.860877, 7.0], [-1.07331, 1.883431, 10.430287], [-2.107556, 3.719905, 7.0], [-1.034246, 5.533825, 10.430287], [1.07331, 5.511272, 7.0], [2.107556, 3.674797, 10.430287], [0.0, 3.697351, 7.608513], [0.0, 3.697351, 9.821775]]}, "relaxed": {"symbols": ["Mg", "Mg", "Se", "Se", "Se", "Se", "Se", "Se", "P", "P"], "cell": [[6.390194, -0.0, 0.0], [-3.195097, 5.53407, 0.0], [0.0, 0.0, 17.432024]], "positions": [[0.0, 0.0, 8.762135], [3.195097, 1.84469, 8.66989], [1.029954, 1.853547, 7.0], [5.315292, 1.879497, 10.432025], [-2.104855, 3.715331, 7.0], [2.165143, -0.008857, 10.432025], [1.074901, 5.499263, 7.0], [2.104855, 3.663429, 10.432025], [0.0, 3.68938, 7.608555], [0.0, 3.68938, 9.82347]]}}, "second": {"name": "GeH", "formula": "GeH", "structure_type": "a honeycomb capped on both sides", "edges_against_the_facing_vacuum_eV": {"r2SCAN": {"valence": -5.007, "conduction": -3.434}, "HSE06": {"valence": -5.224, "conduction": -3.176}, "HSE06_with_spin_orbit_shift": {"valence": -5.13, "conduction": -3.178}}, "edges_in_this_cell's_zone": ["Γ", "Γ"], "gap_eV": 1.952, "least_direct_gap_eV": 1.952, "vacuum_rise_from_far_to_facing_side_eV": -0.0, "before_relaxing": {"symbols": ["H", "Ge", "Ge", "H"], "cell": [[4.008, 0.0, 0.0], [-2.004, 3.47103, 0.0], [0.0, 0.0, 17.656641]], "positions": [[0.0, 0.0, 7.0], [0.0, 0.0, 8.51], [-0.0, 2.31402, 9.146641], [-0.0, 2.31402, 10.656641]]}, "relaxed": {"symbols": ["H", "Ge", "Ge", "H"], "cell": [[3.999243, 0.0, 0.0], [-1.999622, 3.463446, 0.0], [0.0, 0.0, 17.814581]], "positions": [[0.0, 0.0, 7.0], [0.0, 0.0, 8.537005], [0.0, 2.308964, 9.277576], [0.0, 2.308964, 10.814581]]}}, "alignment": "type II, with electrons in MgPSe₃ and holes in GeH, 1.56 eV apart", "barriers_from_first_into_second_eV": {"electron": 0.394, "hole": -1.481}, "stack": {"principal_strains": [[0.0157, 0.0157], [-0.015, -0.015]], "spacing_A": 2.779, "rigid_binding_meV_per_A2": 8.05, "rise_of_second_sheet_by_the_dipole_eV": 0.037, "before_relaxing": {"symbols": ["Mg", "Mg", "Se", "Se", "Se", "Se", "Se", "Se", "P", "P", "Mg", "Mg", "Se", "Se", "Se", "Se", "Se", "Se", "P", "P", "Mg", "Mg", "Se", "Se", "Se", "Se", "Se", "Se", "P", "P", "Mg", "Mg", "Se", "Se", "Se", "Se", "Se", "Se", "P", "P", "Mg", "Mg", "Se", "Se", "Se", "Se", "Se", "Se", "P", "P", "Mg", "Mg", "Se", "Se", "Se", "Se", "Se", "Se", "P", "P", "Mg", "Mg", "Se", "Se", "Se", "Se", "Se", "Se", "P", "P", "H", "Ge", "Ge", "H", "H", "Ge", "Ge", "H", "H", "Ge", "Ge", "H", "H", "Ge", "Ge", "H", "H", "Ge", "Ge", "H", "H", "Ge", "Ge", "H", "H", "Ge", "Ge", "H", "H", "Ge", "Ge", "H", "H", "Ge", "Ge", "H", "H", "Ge", "Ge", "H", "H", "Ge", "Ge", "H", "H", "Ge", "Ge", "H", "H", "Ge", "Ge", "H", "H", "Ge", "Ge", "H", "H", "Ge", "Ge", "H", "H", "Ge", "Ge", "H", "H", "Ge", "Ge", "H", "H", "Ge", "Ge", "H", "H", "Ge", "Ge", "H"], "cell": [[17.171589, 0.0, 0.0], [-8.585794, 14.871033, 0.0], [0.0, 0.0, 23.964606]], "positions": [[11.038879, 2.124433, 8.762135], [8.585795, 4.957011, 8.66989], [8.992542, 2.795892, 7.0], [8.144127, 7.06492, 10.432025], [-0.848415, 14.183051, 7.0], [10.632132, 4.285552, 10.432025], [5.347837, 2.140957, 7.0], [6.981127, 3.52056, 10.432025], [7.359253, 1.416289, 7.608555], [7.359253, 1.416289, 9.82347], [9.812337, 8.497733, 8.762135], [7.359253, 11.330311, 8.66989], [7.766, 9.169192, 7.0], [6.917585, 13.43822, 10.432025], [6.510837, 5.685317, 7.0], [9.405591, 10.658852, 10.432025], [4.121295, 8.514257, 7.0], [5.754585, 9.89386, 10.432025], [6.132711, 7.789589, 7.608555], [6.132711, 7.789589, 9.82347], [4.906169, 4.248867, 8.762135], [2.453085, 7.081444, 8.66989], [2.859831, 4.920325, 7.0], [2.011417, 9.189353, 10.432025], [1.604668, 1.436451, 7.0], [4.499422, 6.409986, 10.432025], [-0.784874, 4.26539, 7.0], [0.848416, 5.644994, 10.432025], [1.226542, 3.540722, 7.608555], [1.226542, 3.540722, 9.82347], [0.0, 0.0, 8.762135], [14.718505, 2.832578, 8.66989], [15.125252, 0.671459, 7.0], [14.276837, 4.940487, 10.432025], [5.284295, 12.058617, 7.0], [-0.406747, 2.161119, 10.432025], [11.480547, 0.016523, 7.0], [13.113837, 1.396127, 10.432025], [4.906169, 14.162889, 7.608555], [4.906169, 14.162889, 9.82347], [3.679627, 10.622167, 8.762135], [1.226543, 13.454744, 8.66989], [1.63329, 11.293625, 7.0], [9.370669, 0.69162, 10.432025], [0.378127, 7.809751, 7.0], [3.27288, 12.783286, 10.432025], [-2.011415, 10.63869, 7.0], [-0.378125, 12.018294, 10.432025], [1e-06, 9.914022, 7.608555], [1e-06, 9.914022, 9.82347], [-1.226542, 6.3733, 8.762135], [-3.679626, 9.205878, 8.66989], [-3.272879, 7.044759, 7.0], [-4.121294, 11.313787, 10.432025], [12.643547, 3.560884, 7.0], [-1.633288, 8.534419, 10.432025], [10.254005, 6.389823, 7.0], [11.887295, 7.769427, 10.432025], [12.265421, 5.665156, 7.608555], [12.265421, 5.665156, 9.82347], [-2.453083, 12.7466, 8.762135], [3.679626, 0.708144, 8.66989], [-4.499421, 13.418059, 7.0], [3.237958, 2.816053, 10.432025], [11.417006, 9.934184, 7.0], [5.725964, 0.036686, 10.432025], [9.027464, 12.763123, 7.0], [-6.510836, 14.142727, 10.432025], [-6.13271, 12.038455, 7.608555], [-6.13271, 12.038455, 9.82347], [13.866518, 1.735372, 16.964606], [13.866518, 1.735372, 15.427601], [11.607098, 1.474477, 14.68703], [11.607098, 1.474477, 13.150025], [13.414634, 5.648802, 16.964606], [13.414634, 5.648802, 15.427601], [11.155215, 5.387907, 14.68703], [11.155215, 5.387907, 13.150025], [10.251447, 3.300744, 16.964606], [10.251447, 3.300744, 15.427601], [7.992027, 3.039849, 14.68703], [7.992027, 3.039849, 13.150025], [7.088259, 0.952686, 16.964606], [7.088259, 0.952686, 15.427601], [4.828839, 0.691791, 14.68703], [4.828839, 0.691791, 13.150025], [9.799563, 7.214174, 16.964606], [9.799563, 7.214174, 15.427601], [7.540143, 6.953279, 14.68703], [7.540143, 6.953279, 13.150025], [6.636375, 4.866116, 16.964606], [6.636375, 4.866116, 15.427601], [4.376956, 4.605221, 14.68703], [4.376956, 4.605221, 13.150025], [3.473188, 2.518058, 16.964606], [3.473188, 2.518058, 15.427601], [1.213768, 2.257163, 14.68703], [1.213768, 2.257163, 13.150025], [0.31, 0.17, 16.964606], [0.31, 0.17, 15.427601], [6.636376, 14.780138, 14.68703], [6.636376, 14.780138, 13.150025], [9.347679, 11.127603, 16.964606], [9.347679, 11.127603, 15.427601], [7.08826, 10.866708, 14.68703], [7.08826, 10.866708, 13.150025], [6.184492, 8.779546, 16.964606], [6.184492, 8.779546, 15.427601], [3.925072, 8.518651, 14.68703], [3.925072, 8.518651, 13.150025], [3.021304, 6.431488, 16.964606], [3.021304, 6.431488, 15.427601], [0.761884, 6.170593, 14.68703], [0.761884, 6.170593, 13.150025], [-0.141884, 4.08343, 16.964606], [-0.141884, 4.08343, 15.427601], [14.770286, 3.822535, 14.68703], [14.770286, 3.822535, 13.150025], [5.732608, 12.692975, 16.964606], [5.732608, 12.692975, 15.427601], [3.473188, 12.43208, 14.68703], [3.473188, 12.43208, 13.150025], [2.56942, 10.344917, 16.964606], [2.56942, 10.344917, 15.427601], [0.310001, 10.084022, 14.68703], [0.310001, 10.084022, 13.150025], [-0.593767, 7.99686, 16.964606], [-0.593767, 7.99686, 15.427601], [-2.853187, 7.735965, 14.68703], [-2.853187, 7.735965, 13.150025], [2.117537, 14.258347, 16.964606], [2.117537, 14.258347, 15.427601], [-0.141883, 13.997452, 14.68703], [-0.141883, 13.997452, 13.150025], [-1.045651, 11.910289, 16.964606], [-1.045651, 11.910289, 15.427601], [-3.305071, 11.649394, 14.68703], [-3.305071, 11.649394, 13.150025], [-4.208839, 9.562232, 16.964606], [-4.208839, 9.562232, 15.427601], [10.703331, 9.301337, 14.68703], [10.703331, 9.301337, 13.150025], [-4.660722, 13.475661, 16.964606], [-4.660722, 13.475661, 15.427601], [-6.920142, 13.214766, 14.68703], [-6.920142, 13.214766, 13.150025]]}, "relaxed": {"symbols": ["Mg", "Mg", "Se", "Se", "Se", "Se", "Se", "Se", "P", "P", "Mg", "Mg", "Se", "Se", "Se", "Se", "Se", "Se", "P", "P", "Mg", "Mg", "Se", "Se", "Se", "Se", "Se", "Se", "P", "P", "Mg", "Mg", "Se", "Se", "Se", "Se", "Se", "Se", "P", "P", "Mg", "Mg", "Se", "Se", "Se", "Se", "Se", "Se", "P", "P", "Mg", "Mg", "Se", "Se", "Se", "Se", "Se", "Se", "P", "P", "Mg", "Mg", "Se", "Se", "Se", "Se", "Se", "Se", "P", "P", "H", "Ge", "Ge", "H", "H", "Ge", "Ge", "H", "H", "Ge", "Ge", "H", "H", "Ge", "Ge", "H", "H", "Ge", "Ge", "H", "H", "Ge", "Ge", "H", "H", "Ge", "Ge", "H", "H", "Ge", "Ge", "H", "H", "Ge", "Ge", "H", "H", "Ge", "Ge", "H", "H", "Ge", "Ge", "H", "H", "Ge", "Ge", "H", "H", "Ge", "Ge", "H", "H", "Ge", "Ge", "H", "H", "Ge", "Ge", "H", "H", "Ge", "Ge", "H", "H", "Ge", "Ge", "H", "H", "Ge", "Ge", "H", "H", "Ge", "Ge", "H"], "cell": [[17.171589, 0.0, 0.0], [-8.585794, 14.871033, 0.0], [0.0, 0.0, 24.021246]], "positions": [[11.063294, 2.144953, 8.752161], [8.58605, 4.957253, 8.665837], [8.97502, 2.782445, 7.005083], [8.130336, 7.07702, 10.393645], [-0.855293, 14.202975, 7.004373], [10.649182, 4.291617, 10.406044], [5.369138, 2.130038, 7.001153], [6.974391, 3.499436, 10.40512], [7.361901, 1.414633, 7.60217], [7.360463, 1.414309, 9.815636], [9.782692, 8.509611, 8.749832], [7.38878, 11.319543, 8.66841], [7.74555, 9.156508, 7.0], [6.897987, 13.436602, 10.409914], [6.506709, 5.707471, 7.005449], [9.422186, 10.679433, 10.424269], [4.141701, 8.51159, 7.004511], [5.757463, 9.872765, 10.413845], [6.129314, 7.789116, 7.601997], [6.130286, 7.7913, 9.815095], [4.912378, 4.217601, 8.752361], [2.477765, 7.101362, 8.667013], [2.845033, 4.906964, 7.008141], [1.995216, 9.202154, 10.418331], [1.601837, 1.459153, 7.002177], [4.521733, 6.420388, 10.417165], [-0.766413, 4.252669, 7.006556], [0.856605, 5.62042, 10.401778], [1.227131, 3.541731, 7.59948], [1.223605, 3.536099, 9.812713], [8.585386, 14.870788, 8.750238], [14.695519, 2.813465, 8.669082], [15.107221, 0.65752, 7.002818], [14.256092, 4.951529, 10.410509], [5.285584, 12.080336, 7.005655], [-0.395615, 2.173795, 10.414052], [11.499429, 0.010993, 7.007358], [13.123696, 1.371226, 10.420828], [4.904414, 14.16196, 7.598206], [4.910047, 14.161126, 9.81034], [3.673261, 10.65453, 8.748029], [1.195415, 13.467268, 8.669461], [1.611677, 11.285779, 7.005181], [9.353758, 0.708518, 10.415948], [0.381244, 7.833367, 7.006001], [3.282467, 12.805206, 10.395692], [-1.993102, 10.624067, 7.006713], [-0.381333, 11.996444, 10.419727], [0.000999, 9.915107, 7.603449], [0.001971, 9.915176, 9.816828], [-1.195416, 6.362081, 8.747219], [-3.67314, 9.173702, 8.669392], [-3.286513, 7.028197, 7.005237], [-4.148648, 11.314552, 10.408939], [12.641962, 3.584758, 7.001132], [-1.60904, 8.544945, 10.419078], [10.274666, 6.381935, 7.004938], [11.885387, 7.746098, 10.418776], [12.265024, 5.668054, 7.603079], [12.26526, 5.666604, 9.8166], [-2.478189, 12.725297, 8.747425], [3.673015, 0.73813, 8.66887], [-4.518981, 13.407498, 7.005858], [3.214978, 2.823915, 10.424107], [11.413187, 9.953395, 7.007692], [5.746723, 0.043699, 10.40502], [9.048423, 12.753795, 7.002676], [-6.503171, 14.129576, 10.401994], [-6.131316, 12.037202, 7.59895], [-6.133585, 12.042154, 9.811609], [13.863942, 1.735239, 17.020223], [13.861908, 1.733401, 15.484198], [11.603, 1.472312, 14.72343], [11.60291, 1.474537, 13.187403], [13.415766, 5.648293, 17.02018], [13.41458, 5.648322, 15.484484], [11.156211, 5.391728, 14.727198], [11.157677, 5.392885, 13.191644], [10.25324, 3.301619, 17.020238], [10.254749, 3.301164, 15.484432], [7.997825, 3.038568, 14.726893], [7.998711, 3.03745, 13.191772], [7.088417, 0.951831, 17.018894], [7.087756, 0.954178, 15.482791], [4.82587, 0.691455, 14.726805], [4.823097, 0.695843, 13.19167], [9.800402, 7.215549, 17.020094], [9.798191, 7.217025, 15.484207], [7.53598, 6.956417, 14.733096], [7.534341, 6.952635, 13.199199], [6.635532, 4.862853, 17.020783], [6.63909, 4.863309, 15.484848], [4.378194, 4.600743, 14.722902], [4.377084, 4.602539, 13.186064], [3.472401, 2.519541, 17.021246], [3.473539, 2.516924, 15.485772], [1.216853, 2.261043, 14.724652], [1.217442, 2.257, 13.188275], [0.310977, 0.17071, 17.018923], [0.313961, 0.172405, 15.482894], [6.638702, 14.781475, 14.726217], [6.635464, 14.785259, 13.189982], [9.347413, 11.125113, 17.020013], [9.347696, 11.126289, 15.4841], [7.089245, 10.866565, 14.72254], [7.090712, 10.868546, 13.186221], [6.182333, 8.782709, 17.020306], [6.18015, 8.783272, 15.484439], [3.921335, 8.518529, 14.722036], [3.925237, 8.519097, 13.185075], [3.023334, 6.431432, 17.019252], [3.020885, 6.428583, 15.48313], [0.761797, 6.172998, 14.730612], [0.76094, 6.176272, 13.197576], [-0.141194, 4.082749, 17.019665], [-0.143453, 4.086231, 15.483643], [14.767609, 3.821003, 14.725684], [14.771973, 3.817454, 13.190108], [5.735484, 12.6931, 17.02043], [5.736092, 12.692184, 15.484574], [3.475694, 12.42992, 14.732907], [3.475408, 12.427759, 13.19987], [2.567533, 10.341679, 17.020566], [2.570102, 10.344886, 15.484978], [0.31155, 10.087099, 14.724482], [0.309345, 10.084122, 13.187504], [-0.59549, 7.998943, 17.020229], [-0.591504, 7.997635, 15.484282], [-2.852018, 7.731497, 14.723642], [-2.856846, 7.732409, 13.187397], [2.11555, 14.259728, 17.019654], [2.115455, 14.256438, 15.483665], [-0.143424, 13.999661, 14.722071], [-0.143367, 13.996711, 13.18561], [-1.042952, 11.910985, 17.020752], [-1.045698, 11.914575, 15.484866], [-3.305576, 11.648246, 14.729498], [-3.299015, 11.651848, 13.194856], [-4.209629, 9.560883, 17.01955], [-4.20901, 9.557891, 15.483469], [10.704197, 9.301207, 14.72228], [10.704237, 9.301592, 13.185678], [-4.661387, 13.47575, 17.020542], [-4.662499, 13.474402, 15.484781], [-6.921036, 13.212575, 14.72817], [-6.922952, 13.20864, 13.193362]]}}, "notes_on_the_results": {"warnings": ["One barrier is too near zero for this method to settle the type of alignment."]}, "run_times": ["r²SCAN+rVV10 relaxation of a free sheet in VASP, on 5×5 k-points (10 atoms): 981 s on 16 vCPUs (AMD EPYC).", "r²SCAN and HSE06 bands of a free sheet in VASP, on 6×6 k-points (10 atoms): 376 s on 60 vCPUs (AMD EPYC).", "r²SCAN bands of a free sheet with spin–orbit coupling in VASP, on 6×6 k-points (10 atoms): 113 s on 60 vCPUs (AMD EPYC).", "r²SCAN+rVV10 relaxation of a free sheet in VASP, on 8×8 k-points (4 atoms): 182 s on 16 vCPUs (Intel Xeon).", "r²SCAN and HSE06 bands of a free sheet in VASP, on 12×12 k-points (4 atoms): 106 s on 16 vCPUs (AMD EPYC).", "r²SCAN bands of a free sheet with spin–orbit coupling in VASP, on 24×24 k-points (4 atoms): 219 s on 16 vCPUs (AMD EPYC).", "r²SCAN+rVV10 search for the stack's spacing in VASP, on 2×2 k-points (146 atoms): 7,816 s on 60 vCPUs (AMD EPYC).", "r²SCAN+rVV10 relaxation of the stack in VASP, on 2×2 k-points, 2 runs (146 atoms): 4,620 to 5,172 s each on 60 vCPUs (AMD EPYC, Intel Xeon).", "r²SCAN+rVV10 energy and dipole of the stack in VASP, on 2×2 k-points (146 atoms): 2,663 s on 60 vCPUs (AMD EPYC).", "r²SCAN+rVV10 energy and dipole of the stack's lower sheet in VASP, on 2×2 k-points (70 atoms): 1,353 s on 60 vCPUs (AMD EPYC).", "r²SCAN+rVV10 energy and dipole of the stack's upper sheet in VASP, on 2×2 k-points (76 atoms): 1,741 s on 60 vCPUs (AMD EPYC)."]}